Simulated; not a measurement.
{"formula": "Ti3Al", "space_group": "Pm-3m", "property": "phonon-limited electrical resistivity", "method": {"name": "An attempt at harmonic phonons and their coupling to each spin's electrons by linear response in PBEsol, without spin–orbit coupling", "program": "dft", "known_error": "It leaves out magnons and disorder of the spins, and in our tests it gave 0.24 to 0.79 times the measured resistivities of seven magnets that are ordered at 300 K, and Fe's current a polarisation of 21%, against 77% measured in a film (arXiv:2412.20531)."}, "notes": ["It's in PBEsol since we don't run r²SCAN's linear response on magnets."], "caution": "The crystal's structure or ground state is in some doubt; see the notes after the results.", "values": {"resistivity_300K_microohm_cm": null}, "structure": {"cell": {"a": 4.048}, "sites": [["Ti", "3c", 0, 0.5, 0.5], ["Al", "1a", 0, 0, 0]], "relaxed_in": "r²SCAN", "starting_structure": "a calculated one from the Alexandria database"}, "ground_state": {"method": "r²SCAN", "program": "dft", "energy_above_hull_meV_per_atom": 28, "magnetic_order": "antiferromagnetic"}, "notes_on_the_results": {"notes": ["No value is given. PBEsol loses its moments, so the response would be of another state than the ground state's. Either state may be the real one.", "The remaining notes are on the crystal's structure and ground state.", "The crystal lies 28 meV per atom above another structure of this formula, one from the Materials Project in space group P6_3/mmc.", "DFT often gives a metal weak moments that the real one lacks, so this one's may not be real.", "In its magnetic order, a distortion strains the crystal by up to 0.4%, which is averaged out in the structure that is given."]}, "run_times": {"this_property": ["PBEsol single point, 3 runs (8 atoms): from 9 s (64 k-points, spin-polarised) to 16 s (648 k-points, spin-polarised) on 4 vCPUs (Intel Xeon), summing to 39 s.", "PBEsol relaxation (8 atoms, 294 k-points, 5 steps): 17 s on 4 vCPUs (Intel Xeon).", "Together these used 3.7 vCPU-minutes."]}}